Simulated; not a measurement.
{"property": "core-level binding energies and their shifts (XPS)", "surface": "Ge(100)-(2×1), with one OH and one H on each dimer, and every OH on the same side of the row", "species": "SiH2I2 (diiodosilane), after a reaction on the surface. It is split into H3IO2Si (with H2O2 from the slab, with no bond to the surface), H (bonded to the surface's Ge) and I (bonded to the surface's Ge). Within the adsorbate 1 Si–H and 1 I–Si bonds opened. Within the slab 2 Ge–O bonds opened.", "structure_from": "r²SCAN+rVV10 in our DFT code relaxed it, after a search with a learned potential. That search was for the whole adsorbate and met this product on the way, so other products may lie lower, and the barrier to it wasn't calculated. In that functional it lies at -2.78 eV from the clean slab and the free adsorbate.", "series": ["Core levels of the products of the adsorption of the disubstituted silanes, SiH2X2, on Ge(100)-(2×1), with one OH and one H on each dimer, and every OH on the same side of the row, changing the group X", "Core levels of the products of the adsorption of SiH2I2 on the hydroxylated (100) faces of Si and Ge, changing the share of Ge", "Core levels of the products of the adsorption of SiH2I2 on Ge(100), changing how the surface is ended"], "slab": "The slab was cut from the bulk crystal, with 7 atomic layers and an H-capped back. The lowest 2 layers and their H are held. The best arrangements from annealing with the learned potential PET-MAD-S were at most 0.01 eV lower in DFT. Here its cell has 56 Ge, 26 H, 4 O, Si and 2 I in all, on 1.28 nm², which makes 0.78 of the added species per nm².", "definition": "A binding energy is the energy that takes one electron out of that atom's core shell, with the other electrons relaxed and the nuclei held, as in the main line of an X-ray photoelectron spectrum (XPS). It counts from the clean face's vacuum level, with the substrate's own lines held where they are on the clean face, as spectra are aligned in practice. A measured spectrum counts from the sample's Fermi level, and so lies several eV lower, so it's the distances between the lines here, the substrate's included, that compare with one. A shift is this line less the other, so that a positive one is a higher binding energy. Its initial-state part is the change in the depth of the shell's Kohn–Sham level without a hole, and its final-state part is the rest, which is negative where the hole is better screened. Satellites, multiplets and vibrations are left out.", "method": "Plane-wave PAW DFT in VASP 6.6.1, in r²SCAN, HSE06 and PBEsol, all on that one structure, with a cutoff of 450 eV, real-space projectors, Gaussian smearing of 0.05 eV, a shifted 2×2 mesh, and the Coulomb kernel cut off across the vacuum. The PAW files are Ge_d, H, O, Si_GW and I. Each energy is the difference of two self-consistent total energies, with and without the hole (ΔSCF). The hole is spherical and has no spin, and the rest of the core is frozen. The runs have no spin. The electron leaves the slab. Our own classical correction turns the thin slab, with a hole in every cell, into a thick solid with one hole. It treats the hole as a charge in a layered dielectric (after Komsa and Pasquarello, Phys. Rev. Lett. 110, 095505, 2013), whose permittivity is the slab's own answer to a field in r²SCAN. With a hole the bands' fillings are held, with few or no empty bands, so VASP's warnings of too few bands and of their order are expected. The energy is minimised until a step gains under 3 meV, or for at most 16 steps (twice, if those still gain over 30), in PBEsol from the ground state's orbitals, and then in each other functional from the last one's. That aims at the state which grows out of the ground state, though where the hole pulls an empty level down, electrons can drift into it. Ge's 3d shell is in the valence, so a hole in its 3p shell stands in for one in 3d. HSE06 took one point of that mesh, plus r²SCAN's change from there to the whole mesh. Charges are Bader's, from critic2, and count the hole's own. They're only a rough guide to a shift, since a hole makes its atom's basin swell, and the border between two atoms of one element moves easily. So a species' gain of Bader electrons overstates what the hole draws from the slab, most of all where its atom is bonded to the surface. A bond here is a distance within about 0.4 Å of the sum of two covalent radii. For H that is 0.3 Å, so a line's fragment may be named without an H that bridges to the surface.", "scale": "The calculation gives only differences, so each functional is made to match one measured line of each element, which no shift depends on: Si 2p3/2 at 107.1 eV in SiH4 gas (our estimate from the 107.3 eV that Ozaki et al., 2016 give for Si 2p, which we take for the doublet's centre); I 3d5/2 at 627.56 eV in HI gas (as given by Beach, 1985); Ge 3d5/2 at 36.85 eV in GeH4 gas (our estimate from the unresolved doublet's 36.9 eV in Perry and Jolly, 1973, on a later calibration); O 1s at 539.9 eV in H2O gas (as given by Ozaki et al., 2016).", "known_errors": "Our lab check was on bare and ended faces of Si, Ge, diamond and SiC, small organic molecules on Si and Ge, and bare III–V faces. r²SCAN missed 31 measured shifts between two lines of one element in one sample by 0.12 eV on average, or 25% of their mean size (HSE06 by 0.12 eV and PBEsol by 0.14 eV), and by 0.6 at most, and had the right sign in 24 of the 25 of 0.2 eV or more. It missed 6 distances between lines of unlike elements by 0.17 eV on average, or 0.06% (HSE06 by 0.16 eV and PBEsol by 0.24 eV), and by 0.3 at most. In a change of those from one species or surface to another it missed by 0.23 eV, or 25% of the changes' mean size. That met our own marks. It had no case like this one, with such a species on this sort of substrate, so these values' errors may be larger. On the molecules by which we chose the PAW files, r²SCAN's shifts differed on average from those of all-electron PySCF, whose whole core relaxes, by 0.18 eV for Si (7%; 6 molecules; 0.11 eV in the final-state part alone), 0.05 eV for I (1%; 3 molecules; 0.32 eV in the final-state part alone), 0.04 eV for Ge (1%; 5 molecules; 0.10 eV in the final-state part alone) and 0.03 eV for O (2%; 8 molecules; 0.05 eV in the final-state part alone). In tests on a few insulators and semiconductors, a line moved by 0.03 eV on average and 0.16 at most with the holes twice as far apart, at the same coverage (21 holes, in PBEsol); by 0.03 eV on average and 0.10 at most with a thicker slab (9 holes, in PBEsol); by 0.01 eV on average and 0.08 at most with a finer k-mesh (15 holes, in PBEsol); by 0.03 eV on average and 0.13 at most with a cutoff of 600 eV and exact projectors (9 holes, in r²SCAN). No shift of a surface species from a free molecule was checked against measurements, and such a one also has the error of the face's vacuum level. The lines are for this coverage, and include the field of the species in the other cells. In three PBEsol tests outside metals, a quarter of the coverage moved a line by 0.14 to 0.37 eV, or 14 to 27% of the species' change to the vacuum level. A line also depends on its structure: bonds 0.02 Å shorter moved one molecule's Hf 4f by 0.22 eV.", "substrate": {"about": "Its own lines are of a hole on one atom near the clean slab's middle, which is only 6 Å under its outermost atoms, moved by their initial-state shifts to the mean of that element's atoms there.", "binding_energy_eV": {"Ge 3d5/2": {"r²SCAN": 33.84, "HSE06": 33.95, "PBEsol": 33.87}}, "standard_deviation_of_those_atoms'_levels_in_r²SCAN_eV": {"Ge": 0.11}, "electronic_permittivity_in_the_slab's_middle_in_r²SCAN": 14.2, "change_of_the_vacuum_level_from_the_clean_face's_in_r²SCAN_eV": 0.24}, "lines": [{"line": "Si 2p3/2", "atom": "Si1", "which_is": "Si in HISi, bonded to H and I, and to 2 O of the surface", "atoms_like_it_with_itself": 1, "bond_lengths_ang": {"H": [1.48], "I": [2.47], "surface O": [1.62, 1.63]}, "height_over_the_clean_face's_outermost_heavy_atom_ang": 1.1, "binding_energy_eV": {"r²SCAN": 106.84, "HSE06": 106.93, "PBEsol": 106.66}, "shifts": [{"from": "free SiH2I2's Si bonded to 2 H and 2 I", "eV": {"r²SCAN": -1.19, "HSE06": -1.14, "PBEsol": -1.3}, "initial-state_part_in_r²SCAN_eV": -0.42, "final-state_part_in_r²SCAN_eV": -0.77}], "in_r²SCAN": {"bader_charge_without_and_with_the_hole_e": [2.83, 2.32], "species'_gain_of_bader_electrons_with_the_hole": 0.43, "correction_for_the_hole's_images_already_included_eV": 2.93}}, {"line": "I 3d5/2", "atom": "I2", "which_is": "I, bonded to Ge of the surface", "atoms_like_it_with_itself": 1, "bond_lengths_ang": {"surface Ge": [2.59]}, "height_over_the_clean_face's_outermost_heavy_atom_ang": 0.7, "binding_energy_eV": {"r²SCAN": 624.37, "HSE06": 624.39, "PBEsol": 624.32}, "shifts": [{"from": "free SiH2I2's I bonded to Si", "eV": {"r²SCAN": -2.27, "HSE06": -2.25, "PBEsol": -2.33}, "initial-state_part_in_r²SCAN_eV": -0.16, "final-state_part_in_r²SCAN_eV": -2.11}], "in_r²SCAN": {"bader_charge_without_and_with_the_hole_e": [-0.39, 0.16], "species'_gain_of_bader_electrons_with_the_hole": 0.41, "correction_for_the_hole's_images_already_included_eV": 2.59}}, {"line": "I 3d5/2", "atom": "I3", "which_is": "I in HISi, bonded to Si", "atoms_like_it_with_itself": 1, "bond_lengths_ang": {"Si": [2.47]}, "height_over_the_clean_face's_outermost_heavy_atom_ang": 2.6, "binding_energy_eV": {"r²SCAN": 624.86, "HSE06": 624.91, "PBEsol": 624.83}, "shifts": [{"from": "free SiH2I2's I bonded to Si", "eV": {"r²SCAN": -1.78, "HSE06": -1.74, "PBEsol": -1.82}, "initial-state_part_in_r²SCAN_eV": -0.63, "final-state_part_in_r²SCAN_eV": -1.15}], "in_r²SCAN": {"bader_charge_without_and_with_the_hole_e": [-0.62, 0.12], "species'_gain_of_bader_electrons_with_the_hole": 0.19, "correction_for_the_hole's_images_already_included_eV": 3.09}}, {"line": "Ge 3d5/2", "atom": "Ge4", "which_is": "surface Ge bonded to 3 Ge, and to I of the species", "atoms_like_it_with_itself": 1, "bond_lengths_ang": {"Ge": [2.45, 2.45, 2.51], "species I": [2.59]}, "height_over_the_clean_face's_outermost_heavy_atom_ang": -1.7, "binding_energy_eV": {"r²SCAN": 34.34, "HSE06": 34.47, "PBEsol": 34.31}, "shifts": [{"from": "the substrate's own line", "eV": {"r²SCAN": 0.49, "HSE06": 0.51, "PBEsol": 0.44}, "initial-state_part_in_r²SCAN_eV": 0.4, "final-state_part_in_r²SCAN_eV": 0.09}], "in_r²SCAN": {"bader_charge_without_and_with_the_hole_e": [0.22, -0.09], "correction_for_the_hole's_images_already_included_eV": 2.37}}, {"line": "O 1s", "atom": "O5", "which_is": "surface O bonded to H, and to Si of the species", "atoms_like_it_with_itself": 2, "bond_lengths_ang": {"H": [0.98], "species Si": [1.62]}, "hydrogen_bonds": ["donated to O, 1.74 Å from the H"], "height_over_the_clean_face's_outermost_heavy_atom_ang": -0.1, "binding_energy_eV": {"r²SCAN": 536.62, "HSE06": 536.6, "PBEsol": 536.56}, "in_r²SCAN": {"bader_charge_without_and_with_the_hole_e": [-1.52, -0.9], "range_of_the_like_atoms'_initial-state_shifts_from_this_one_eV": [0.0, 0.3], "correction_for_the_hole's_images_already_included_eV": 2.75}}, {"line": "Ge 3d5/2", "atom": "Ge6", "which_is": "surface Ge bonded to H and 3 Ge", "atoms_like_it_with_itself": 1, "bond_lengths_ang": {"H": [1.53], "Ge": [2.44, 2.44, 2.48]}, "height_over_the_clean_face's_outermost_heavy_atom_ang": -1.6, "binding_energy_eV": {"r²SCAN": 33.93, "HSE06": 34.03, "PBEsol": 33.92}, "shifts": [{"from": "the substrate's own line", "eV": {"r²SCAN": 0.08, "HSE06": 0.08, "PBEsol": 0.05}, "initial-state_part_in_r²SCAN_eV": -0.07, "final-state_part_in_r²SCAN_eV": 0.15}], "in_r²SCAN": {"bader_charge_without_and_with_the_hole_e": [0.33, 0.03], "correction_for_the_hole's_images_already_included_eV": 2.34}}], "agreement_of_the_functionals": {"shifts_whose_sign_they_agree_on": 4, "shifts_whose_sign_they_disagree_on": 0, "other_shifts_within_0.1_eV_of_zero_in_one_or_more": 1, "their_mean_span": "0.09 eV, or 7% of the shifts' mean size"}, "clean_face's_top_atoms'_binding_energies_in_r²SCAN_eV": ["O bonded to H and Ge, 0.0 Å deep: 536.06", "Ge bonded to O and 3 Ge, 1.7 Å deep: 34.35", "Ge bonded to H and 3 Ge, 1.6 Å deep: 33.93", "Ge bonded to 4 Ge, 2.9 Å deep: 33.77"], "structure": {"about": "In Å, with z along the outward normal. The atoms with lines are numbered, and the rest of the species and the slab's nearest atoms follow.", "cell_ang": [[11.313, 0.0, 0.0], [0.0, 11.313, 0.0], [0.0, 0.0, 24.0]], "atoms": ["Si1 0.00 0.00 0.00", "I2 -2.29 -4.60 -0.43", "I3 -0.99 1.69 1.50", "Ge4 -1.59 -5.26 -2.83", "O5 0.77 0.75 -1.21", "Ge6 1.27 -2.48 -2.75", "H 0.89 -0.83 0.84", "H 1.73 0.95 -1.09", "H 0.96 -2.20 -1.29", "O -1.19 -0.87 -0.70", "H -1.49 -1.68 -0.28", "Ge -0.62 -3.35 -4.02", "Ge 2.16 -0.57 -4.01", "Ge -3.51 -6.19 -4.03", "Ge 3.03 -4.23 -2.79", "Ge 0.18 -7.04 -2.74", "O 3.46 0.97 -1.18", "H -2.43 1.22 -1.27", "H 0.52 -7.35 -1.27", "H 3.40 -4.61 -1.34", "H 4.03 1.67 -0.82", "H -4.55 -7.34 -0.59"]}, "run_times": ["the ground state of a slab in VASP, in PBEsol and then r²SCAN, with its answer to a field (89 atoms): 1,314 s on 16 vCPUs (AMD EPYC).", "the ground state of a slab in VASP, in PBEsol and then r²SCAN and then HSE06 (89 atoms): 3,265 s on 16 vCPUs (AMD EPYC).", "a core hole of a slab in VASP, in PBEsol and then r²SCAN, 6 runs (89 atoms): 568 to 748 s each on 16 vCPUs (AMD EPYC, Intel Xeon).", "a core hole of a slab in VASP, in PBEsol and then r²SCAN and then HSE06, 6 runs (89 atoms): 1,323 to 4,431 s each on 16 vCPUs (AMD EPYC, Intel Xeon)."]}